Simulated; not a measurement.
{"step": "Si–H → bare Si + H in a nearby bond", "site": "a dangling bond on Si, backed by two Si and one Ge", "place": "0.4 Å into the Si₀.₇₅Ge₀.₂₅ from interface 1, the upper (001) face of Si₀.₇₅Ge₀.₂₅ under SiO₂", "stack": "HfO₂/SiO₂ on Si₀.₇₅Ge₀.₂₅(001)", "series": ["H that leaves one passivated site, to end in a nearby bond (at H104, a dangling bond on Si, backed by two Si and one Ge) in a stack of HfO₂/SiO₂ on Si₀.₇₅Ge₀.₂₅(001), by the charge", "the step X–H → bare X + H in a nearby bond (X is the site's own atom), at the dangling bonds in a stack of HfO₂/SiO₂ on Si₀.₇₅Ge₀.₂₅(001)", "X–H → bare X + H in a nearby bond (X is the site's own atom), at the dangling bond that H104 leaves in a stack of HfO₂/SiO₂ on Si(001), and in stacks of the same bonding, by the channel's share of Ge"], "model": "The clean cell has 289 atoms and is 10.9 × 10.9 Å in the plane. It repeats 16 Å of Si₀.₇₅Ge₀.₂₅, 6 Å of amorphous SiO₂, 10 Å of amorphous HfO₂ and 6 Å of amorphous SiO₂, with no vacuum. The cell is a periodic stack of 16 Å of Si₀.₇₅Ge₀.₂₅(001), at Si's r²SCAN lattice in the plane, and 10 Å of amorphous HfO₂, of about 9.5 g/cm³, with 6 Å of amorphous SiO₂ between them on each side. The alloy is ordered, and its outermost plane on each face is all Si. The channel's two faces have 24 Si–O and 4 Si–H bonds, and 2 Si–Si between their own atoms. The film has just enough oxygen to close every shell. The learned potentials NEP89 and PET-MAD melted the film and cooled it over about 160 ps, with restraints that kept the faces' chosen bonds, the layers and a small dipole, and kept it from crystallising. It was chosen from several such quenches for a clean gap and a weak field in the channel, in r²SCAN, as HfO₂/SiO₂ on Si(001), whose elements were then changed. r²SCAN made and undid 12 defects in it, to let it settle, and relaxed its atoms and its period. A real interface has many local structures, and this is only one model.", "method": "Plane-wave PAW DFT in our DFT code, with waves that fade out about a cutoff of 510 eV and end at 561, the one k-point (¼, ¼, ¼) and 0.01 eV of Gaussian smearing. A model of springs sketched routes for this step, with its possible partners and the sides from which they meet. A learned potential followed those, and proposed 2 routes. The meta-GGA r²SCAN took a single point at each one's top, and relaxed the ends of each, with all atoms free in a fixed lattice. It ran a climbing-image nudged elastic band of five inner images on 1 of them. The screened hybrid HSE06 then relaxed that route's ends and band again. The values in the double range-separated hybrid HISS are single points on HSE06's structures. The values in the GGA RPBE are single points on r²SCAN's structures. The periodic images of each stage's fitted dipole are removed by this study's own model of layered dielectrics. Every functional's start, top and end were solved with a search for lower electronic states. This is one step at one site of one model, and another mechanism can be lower. The energies have no vibrations, tunnelling or temperature.", "known_errors": "Against 10 measured activation energies of H₂'s reaction with dangling bonds and of the H's loss, with zero-point terms, HSE06 was 0.35 eV off on average (16% of their size). That missed our marks, but beat predicting no change between like cases. The others' mean misses were: HISS 0.36 eV (17%), r²SCAN 0.39 eV (18%). At the Si and Ge of a channel, its barriers counted from H₂ in the gas were on average 0.33 eV too low (21%), and its energies to free an H atom 0.48 eV too high (18%). Some of the measured barriers count from H₂ dissolved in the oxide, which could move that first error by 0.1 eV (6%) either way. Those are all in Si, SiGe, SiC or SiO₂, and no other material's, passivant's or step's energy was checked. In 162 cases drawn at random, a wider search from another seed found a top over 0.1 eV lower in r²SCAN for 11, by up to 1.05 eV (65% of its barrier). In 124 cases, VASP's r²SCAN barrier on the same structures differed by 0.01 eV on average (0.9%).", "notes": ["In r²SCAN another route's end, with the products placed otherwise, lies 0.47 eV under this one's, so the barrier from there is that much higher."], "conventions": "The reaction energy is the end's less the start's. Each is this route's own local minimum, with the reactants or the products side by side, and their lowest form can lie well under it. Atoms keep their numbers in the clean stack, but for added ones and the site's own H, which follow those, and z runs across the layers. Each near atom is given in one periodic image, so a bond may cross the cell's edge. An IAO charge is an atom's charge in our DFT code's intrinsic atomic orbitals.", "bonds_in_HSE06": {"broken": ["Si82–Si90", "Si93–H290"], "formed": ["Si82–H290", "Si90–H290"]}, "barrier_eV": {"HSE06": 2.54, "HISS": 2.83, "r²SCAN": 2.44, "RPBE": 2.28}, "reverse_barrier_eV": {"HSE06": 0.64, "HISS": 0.76, "r²SCAN": 0.61, "RPBE": 0.46}, "reaction_energy_eV": {"HSE06": 1.9, "HISS": 2.06, "r²SCAN": 1.84, "RPBE": 1.82}, "agreement_of_the_functionals": {"spread_of_the_barrier": "0.55 eV, or 22% of HSE06's barrier", "all_give_the_reaction_energy_one_sign": true}, "paths": {"HSE06": {"distance_along_it_angstrom": [0.0, 0.57, 1.23, 1.86, 2.48, 3.2, 3.96], "uncorrected_energy_eV": [0.0, 0.12, 0.7, 1.76, 2.54, 2.07, 1.9], "lengths_angstrom": {"Si82–Si90": [2.33, 2.33, 2.35, 2.37, 2.53, 2.88, 2.99], "Si82–H290": [3.21, 2.98, 2.46, 1.89, 1.6, 1.62, 1.66], "Si90–H290": [4.0, 3.54, 2.91, 2.44, 1.9, 1.57, 1.56], "Si93–H290": [1.49, 1.5, 1.5, 1.56, 2.06, 2.7, 3.12]}}, "r²SCAN": {"distance_along_it_angstrom": [0.0, 0.57, 1.25, 1.88, 2.5, 3.24, 3.96], "uncorrected_energy_eV": [0.0, 0.11, 0.7, 1.71, 2.44, 1.98, 1.84], "lengths_angstrom": {"Si82–Si90": [2.33, 2.33, 2.35, 2.37, 2.53, 2.89, 3.0], "Si82–H290": [3.22, 2.98, 2.45, 1.88, 1.6, 1.62, 1.66], "Si90–H290": [4.0, 3.54, 2.9, 2.44, 1.88, 1.57, 1.56], "Si93–H290": [1.49, 1.49, 1.5, 1.58, 2.1, 2.75, 3.13]}}}, "hydrogen's_vibrations_in_r²SCAN": {"moving_atoms_with_all_others_held": ["H290"], "harmonic_modes_per_cm": {"start": [587, 597, 2128], "top": ["832i", 715, 1638], "end": [621, 988, 1919]}, "zero_point_energy_to_add_eV": {"barrier": {"H": -0.059, "D": -0.042}, "reverse_barrier": {"H": -0.073, "D": -0.051}, "reaction_energy": {"H": 0.013, "D": 0.009}}}, "rates": {"about": "Estimates as (kT/h) exp(−barrier/kT), with any zero-point term above, and with no entropy or tunnelling. They are for atoms that already lie as at that end, so the supply of a reactant isn't in them. A barrier under 0.15 eV has none, nor has a path with no top between its ends, or an end that is held or that lies over a dip. The isotope ratio is from the harmonic partition functions of the modes above. An error of 0.1 eV is a factor of 18 at 125 °C, and of 6 at 400 °C.", "forward at 125 °C": {"log10_per_second": {"HSE06": -18.5, "HISS": -22.2, "r²SCAN": -17.2, "RPBE": -15.2}, "spread_in_decades": 7.0, "rate_over_that_with_D_for_every_moving_H": 1.9}, "forward at 400 °C": {"log10_per_second": {"HSE06": -5.4, "HISS": -7.6, "r²SCAN": -4.7, "RPBE": -3.5}, "spread_in_decades": 4.1, "rate_over_that_with_D_for_every_moving_H": 1.6}, "reverse at 125 °C": {"log10_per_second": {"HSE06": 5.7, "HISS": 4.2, "r²SCAN": 6.1, "RPBE": 8.0}, "spread_in_decades": 3.8, "rate_over_that_with_D_for_every_moving_H": 2.0}, "reverse at 400 °C": {"log10_per_second": {"HSE06": 8.9, "HISS": 8.0, "r²SCAN": 9.1, "RPBE": 10.2}, "spread_in_decades": 2.2, "rate_over_that_with_D_for_every_moving_H": 1.6}}, "electrons_in_HSE06": {"gap of Si₀.₇₅Ge₀.₂₅, eV": 0.91, "start": {"iao_charges": {"H290": -0.06, "Si93": 0.09, "Si82": -0.07, "Si90": 1.09}}, "top": {"iao_charges": {"H290": 0.04, "Si93": -0.23, "Si82": 0.08, "Si90": 1.12}, "localised orbitals over the valence edge of Si₀.₇₅Ge₀.₂₅": [{"eV": -0.35, "spin": "both", "filling": 1.0, "largest_shares": {"Si93": 0.28, "Si92": 0.05, "Ge87": 0.05, "H290": 0.05}}, {"eV": 1.31, "spin": "both", "filling": 0.0, "largest_shares": {"Si90": 0.06, "H290": 0.06, "Si93": 0.04, "Si82": 0.04}}]}, "end": {"iao_charges": {"H290": -0.16, "Si93": -0.23, "Si82": 0.21, "Si90": 1.28}, "localised orbitals over the valence edge of Si₀.₇₅Ge₀.₂₅": [{"eV": -0.43, "spin": "both", "filling": 1.0, "largest_shares": {"Si93": 0.4, "Si92": 0.07, "Si82": 0.07}}]}}, "ends_in_HSE06": {"start": [{"atom": "H290", "bonds_angstrom": {"Si93": 1.491}}, {"atom": "Si93", "bonds_angstrom": {"H290": 1.491, "Si82": 2.361, "Ge87": 2.412, "Si92": 2.434}, "bond_angles_degrees": [105.4, 108.1, 109.2, 110.3, 111.0, 112.6]}, {"atom": "Si82", "bonds_angstrom": {"Si90": 2.327, "Si77": 2.36, "Si93": 2.361, "Ge74": 2.391}, "bond_angles_degrees": [99.0, 100.9, 105.1, 109.7, 112.9, 125.1]}, {"atom": "Si90", "bonds_angstrom": {"O101": 1.622, "O98": 1.633, "Si82": 2.327, "Ge81": 2.334}, "bond_angles_degrees": [104.8, 105.6, 105.6, 109.8, 112.2, 118.5]}], "end": [{"atom": "H290", "bonds_angstrom": {"Si90": 1.56, "Si82": 1.661}, "bond_angles_degrees": [136.1]}, {"atom": "Si93", "bonds_angstrom": {"Si82": 2.337, "Si92": 2.454, "Ge87": 2.456}, "bond_angles_degrees": [90.3, 97.4, 102.8]}, {"atom": "Si82", "bonds_angstrom": {"H290": 1.661, "Si93": 2.337, "Ge74": 2.369, "Si77": 2.373}, "bond_angles_degrees": [84.8, 101.4, 107.4, 108.6, 113.0, 134.2]}, {"atom": "Si90", "bonds_angstrom": {"H290": 1.56, "O101": 1.594, "O98": 1.599, "Ge81": 2.302}, "bond_angles_degrees": [98.7, 107.3, 108.7, 110.2, 111.3, 118.5]}]}, "near_atoms_in_HSE06_angstrom": {"start": {"H290": [1.11, -1.44, 1.28], "Si82": [0.1, -0.06, -1.45], "Si90": [-1.54, 1.11, -0.29], "Si93": [0.87, -1.87, -0.13], "O101": [-1.13, 1.9, 1.06], "O98": [-2.61, -0.02, 0.2], "Si77": [1.48, 1.34, -2.76], "Si92": [-0.92, -3.51, -0.18], "Ge74": [-1.22, -1.28, -3.02], "O120": [-1.51, 0.52, 3.23], "Si119": [-1.59, 1.99, 2.6], "Si89": [-3.63, -1.22, -0.23], "Ge81": [-2.62, 2.68, -1.64], "Si83": [-2.54, -2.69, -1.65], "Ge87": [2.85, -2.76, -1.17], "Si85": [2.8, 2.71, -1.37], "O103": [-1.7, -3.63, 1.29], "O105": [3.98, 0.81, 1.13], "O272": [-3.11, 2.59, 2.71], "O289": [3.29, 0.1, 3.59], "Si69": [2.82, -0.05, -4.12], "Si68": [0.19, -2.72, -4.23], "Ge79": [1.5, -4.09, -2.77], "Ge73": [-4.01, 1.26, -2.98], "H102": [-3.4, 4.42, 0.82], "Si91": [-4.16, 3.82, -0.3], "O201": [2.48, -2.21, 4.61]}, "top, those over 0.1 Å from the start": {"H290": [0.0, 0.0, 0.0], "Si82": [0.21, -0.25, -1.56], "Si93": [0.94, -1.83, 0.15], "Ge74": [-1.33, -1.32, -3.04]}, "end, those over 0.1 Å from the start": {"H290": [-0.29, 0.9, -0.77], "Si82": [0.38, -0.38, -1.59], "Si90": [-1.71, 1.28, -0.25], "Si93": [0.95, -1.81, 0.18], "O101": [-1.28, 2.02, 1.1], "O98": [-2.47, -0.09, 0.09], "Si77": [1.55, 1.28, -2.8], "Si92": [-0.84, -3.45, -0.16], "Ge81": [-2.68, 2.74, -1.74], "O272": [-3.14, 2.63, 2.81]}}, "run_times": ["r²SCAN relaxation in our DFT code (289 atoms): 197 s on 16 vCPUs (AMD EPYC).", "r²SCAN single point with a search for lower states in our DFT code (289 atoms): 242 s on 32 vCPUs (AMD EPYC).", "sketches of the reaction's routes from a model of springs: 4 s on 2 vCPUs (AMD EPYC).", "searches for saddles and their ends with a learned potential, and not DFT (289 atoms): 15 s on one shared H100.", "r²SCAN single point in our DFT code, 2 runs (289 atoms): 278 to 427 s each on 16 vCPUs (AMD EPYC 9755, Intel Xeon).", "r²SCAN relaxation of a reaction's end in our DFT code, 4 runs (289 atoms): 132 to 625 s each on 16 vCPUs (AMD EPYC, Intel Xeon).", "r²SCAN elastic band in our DFT code (289 atoms): 779 s on 32 vCPUs (Intel Xeon).", "r²SCAN single point with a search for lower states in our DFT code, 4 runs (289 atoms): 25 to 39 s each on one H100.", "HSE06 relaxation in our DFT code (289 atoms): 642 s on 32 vCPUs (AMD EPYC).", "HSE06 single point with a search for lower states in our DFT code (289 atoms): 87 s on one H200.", "HSE06 relaxation of a reaction's end in our DFT code, 2 runs (289 atoms): 26 to 28 s each on one H100.", "HSE06 elastic band in our DFT code (289 atoms): 3,277 s on 60 vCPUs (AMD EPYC).", "HSE06 single point with a search for lower states in our DFT code, 4 runs (289 atoms): 79 to 99 s each on one H100.", "HISS single point with a search for lower states in our DFT code (289 atoms): 5,717 s on 60 vCPUs (Intel Xeon).", "HISS single point with a search for lower states in our DFT code, 4 runs (289 atoms): 103 to 130 s each on one H100.", "RPBE single point with a search for lower states in our DFT code, 4 runs (289 atoms): 14 to 21 s each on one H100.", "RPBE single point with a search for lower states in our DFT code (289 atoms): 91 s on 32 vCPUs (AMD EPYC).", "r²SCAN displacements of hydrogen in our DFT code, 3 runs (289 atoms): 908 to 986 s each on 16 vCPUs (Intel Xeon)."]}